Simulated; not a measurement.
{"formula": "Ba5Ga4Te4S7", "space_group": "Imm2", "property": "electric field gradients and quadrupole couplings", "method": {"name": "r²SCAN+rVV10", "program": "dft", "known_error": "In our tests on 74 crystals, 83 quadrupole couplings of various elements lay typically 10% from the measured ones, and within 25% four times in five, though small ones can be far off."}, "notes": ["The gradients are for atoms at rest. Vzz is the tensor's principal value of largest size. A coupling is the size of eQVzz/h, for the isotope's tabulated quadrupole moment Q (Stone, IAEA, INDC(NDS)-0833, 2021). A site's number counts its element's sites in the structure's order.", "Spin–orbit coupling is left out, which can move the gradients at and beside Te. In our tests it moved some heavy elements' by next to nothing, and Bi's in Bi₂Se₃ by over half.", "The remaining notes are on the crystal's structure and ground state.", "The gap in r²SCAN+rVV10 is typically 20 to 30% too narrow, by our tests."], "caution": "Some of these results are doubtful; see the notes after them.", "structure": {"cell": {"a": 4.27, "b": 39.078, "c": 7.059}, "sites": [["Ba", "2a", 0, 0, 0], ["Ba", "4d", 0, 0.1123, 0.1561], ["Ba", "4d", 0, 0.1909, 0.6499], ["Ga", "4d", 0, 0.3083, 0.6451], ["Ga", "4d", 0, 0.4483, 0.012], ["Te", "4d", 0, 0.0841, 0.6527], ["Te", "4d", 0, 0.2329, 0.1396], ["S", "2b", 0, 0.5, 0.1639], ["S", "4d", 0, 0.3432, 0.8953], ["S", "4d", 0, 0.3448, 0.4012], ["S", "4d", 0, 0.4485, 0.6913]], "relaxed_in": "r²SCAN+rVV10", "starting_structure": "a guess, made by putting other elements into another crystal's structure, and relaxing or resizing it with learned potentials"}, "values": {"sites": {"Ba1": {"Vzz_1e21_V_per_m2": -4.97, "asymmetry": 0.77, "isotope": "137Ba", "quadrupole_coupling_size_MHz": 28.4, "highest_NQR_line_MHz": 15.5}, "Ba2": {"Vzz_1e21_V_per_m2": -3.29, "asymmetry": 0.93, "isotope": "137Ba", "quadrupole_coupling_size_MHz": 18.8, "highest_NQR_line_MHz": 10.7}, "Ba3": {"Vzz_1e21_V_per_m2": 6.15, "asymmetry": 0.65, "isotope": "137Ba", "quadrupole_coupling_size_MHz": 35.1, "highest_NQR_line_MHz": 18.7}, "Ga1": {"Vzz_1e21_V_per_m2": 6.23, "asymmetry": 0.83, "Vzz_axis": "along a", "isotope": "69Ga", "quadrupole_coupling_size_MHz": 25.7, "highest_NQR_line_MHz": 14.3}, "Ga2": {"Vzz_1e21_V_per_m2": -3.88, "asymmetry": 0.33, "Vzz_axis": "at 13° to its shortest bond (to S)", "isotope": "69Ga", "quadrupole_coupling_size_MHz": 16.0, "highest_NQR_line_MHz": 8.15}, "Te1": {"Vzz_1e21_V_per_m2": -34.5, "asymmetry": 0.85}, "Te2": {"Vzz_1e21_V_per_m2": -35.9, "asymmetry": 0.79}, "S1": {"Vzz_1e21_V_per_m2": -10.4, "asymmetry": 0.92, "isotope": "33S", "quadrupole_coupling_size_MHz": 17.5, "highest_NQR_line_MHz": 9.89}, "S2": {"Vzz_1e21_V_per_m2": 9.2, "asymmetry": 0.12, "isotope": "33S", "quadrupole_coupling_size_MHz": 15.4, "highest_NQR_line_MHz": 7.74}, "S3": {"Vzz_1e21_V_per_m2": 9.32, "asymmetry": 0.13, "isotope": "33S", "quadrupole_coupling_size_MHz": 15.6, "highest_NQR_line_MHz": 7.84}, "S4": {"Vzz_1e21_V_per_m2": 10.2, "asymmetry": 0.01, "isotope": "33S", "quadrupole_coupling_size_MHz": 17.1, "highest_NQR_line_MHz": 8.57}}}, "ground_state": {"method": "r²SCAN+rVV10", "program": "dft", "energy_above_hull_meV_per_atom": 0, "magnetic_order": "none"}, "notes_on_the_results": {"notes": ["By Löwdin's projections, Ga1's p orbital along the axis of Vzz holds 0.62 electrons, and the two across it 0.62 each on average; Ga2's p orbital along the axis of Vzz holds 0.59 electrons, and the two across it 0.60 each on average. These counts move charge from anions to cations, so they compare only between sites with like neighbours, and to about 0.03 electron. In our tests an imbalance of under 0.2 electron followed the gradient poorly.", "Where the asymmetry is near 1, Vzz's sign and axis say little."]}, "run_times": {"this_property": ["r²SCAN+rVV10 single point with electric field gradients (20 atoms, 96 k-points): 29 s on 16 vCPUs (AMD EPYC).", "r²SCAN+rVV10 single point (20 atoms, 96 k-points): 37 s on 16 vCPUs (AMD EPYC).", "Together these used 18 vCPU-minutes."]}}